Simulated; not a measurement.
{"formula": "RbAmO2(CO3)", "space_group": "P6_3/mmc", "property": "band gap", "method": {"name": "HSE06, without phonons or spin–orbit coupling", "program": "our DFT code", "known_error": "We have no test on such magnets, and in our tests on four magnetic dioxides of actinides HSE06 missed the measured gap by 0.3 eV on average."}, "notes": ["With americium this gap may depend on the code: in our one test, of its diiodide, VASP's was 0.4 eV narrower than our DFT code's.", "Spin–orbit coupling, which is left out, splits a partly filled f shell, and may change this gap markedly.", "The remaining notes are on the crystal's structure and ground state.", "Nearly all the compounds of Am from which the hull is built are copies of like elements' compounds, so a missing competing phase is likelier than usual.", "A partly filled 5f shell has several states in r²SCAN, and a calculation can end in one that is up to 0.1 eV per atom above the lowest, with another gap and another ranking of the magnetic orders. In our tests against measurement, r²SCAN bound trivalent americium too weakly, by about 0.8 eV for each Am atom, and tetravalent by 0.4. So it can make americium divalent where it really isn't.", "r²SCAN puts the filled 5f levels of americium too high and the empty ones too low, so the real gap may be much wider than r²SCAN's, as it was by 1.5 to 2 eV in our tests of three dioxides.", "r²SCAN can choose the wrong magnetic order, or give one to a crystal that really has none."], "caution": "The crystal's structure or ground state is in some doubt; see the notes after the results.", "values": {"band_gap_eV": 2.38, "gap_type": "indirect", "valence_top_at": "A", "conduction_bottom_at": "M", "least_direct_gap_eV": 2.53, "least_direct_gap_at": "Γ", "band_gap_with_spin_orbit_eV": null}, "structure": {"cell": {"a": 5.148, "c": 10.5}, "sites": [["Rb", "2a", 0, 0, 0], ["Am", "2c", "1/3", "2/3", 0.25], ["C", "2d", "1/3", "2/3", 0.75], ["O", "4f", "1/3", "2/3", 0.0787], ["O", "6h", 0.8108, 0.6216, 0.25]], "relaxed_in": "r²SCAN", "starting_structure": "a measured one from the Crystallography Open Database"}, "ground_state": {"method": "r²SCAN", "program": "our DFT code", "energy_above_hull_meV_per_atom": 10, "band_gap_eV": 0.25, "band_gap_with_spin_orbit_eV": 0.27, "magnetic_order": "antiferromagnetic", "kind_of_order_is_decided_in_this_method": false}, "notes_on_the_results": {"notes": ["HSE06 with spin–orbit coupling isn't set up here for magnets. The change that the coupling makes in r²SCAN would leave a gap of 2.39 eV, but what it does to this partly filled shell there needn't hold in HSE06.", "The remaining notes are on the crystal's structure and ground state.", "The ground state's moments on americium are the spins alone, without the orbital moments that spin–orbit coupling brings. The real moments on americium, and their order, may be quite different, or they may vanish.", "The magnetic order is undecided, since the lowest states are too close to rank with confidence.", "The pattern of the opposed spins is in doubt, since the order that was lowest in rougher runs seems to lack a change of structure by which the ground state gained. The gap depends on the order: in r²SCAN and on the same k-points, another state, with a net moment of 4.0 μB per formula unit, has a gap that is 0.11 eV narrower.", "A distortion to a lower symmetry strains the crystal by up to 0.8% and shifts atoms by up to 0.03 Å, which is averaged out in the structure that is given."]}, "run_times": {"this_property": ["Our DFT code, HSE06 single point, 2 runs (16 atoms, 32 k-points, spin-polarised): 2.1 to 3.5 min each on 16 vCPUs (AMD EPYC).", "Our DFT code, PBEsol+U single point, 2 runs (16 atoms, 16 k-points, spin-polarised): 14 to 44 s each on 4 vCPUs (AMD EPYC).", "Our DFT code, PBEsol+U search for the lowest filling of the orbitals (16 atoms, 16 k-points, spin-polarised, light settings): 87 s on 4 vCPUs (AMD EPYC).", "Together these used 1.7 vCPU-hours."]}}